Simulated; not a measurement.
{"defect": "As in place of Si", "passivant": "H", "place": "3.1 Å into the Si₀.₇₅Ge₀.₂₅ from interface 1, the upper (001) face of Si₀.₇₅Ge₀.₂₅ under SiO₂", "stack": "HfO₂/SiO₂ on Si₀.₇₅Ge₀.₂₅(001)", "series": ["H beside an impurity on one Si site of Si₀.₇₅Ge₀.₂₅ (at Si77) in a stack of HfO₂/SiO₂ on Si₀.₇₅Ge₀.₂₅(001), by the impurity"], "model": "The clean cell has 289 atoms and is 10.9 × 10.9 Å in the plane. It repeats 16 Å of Si₀.₇₅Ge₀.₂₅, 6 Å of amorphous SiO₂, 10 Å of amorphous HfO₂ and 6 Å of amorphous SiO₂, with no vacuum. The cell is a periodic stack of 16 Å of Si₀.₇₅Ge₀.₂₅(001), at Si's r²SCAN lattice in the plane, and 10 Å of amorphous HfO₂, of about 9.5 g/cm³, with 6 Å of amorphous SiO₂ between them on each side. The alloy is ordered, and its outermost plane on each face is all Si. The channel's two faces have 24 Si–O and 4 Si–H bonds, and 2 Si–Si between their own atoms. The film has just enough oxygen to close every shell. The learned potentials NEP89 and PET-MAD melted the film and cooled it over about 160 ps, with restraints that kept the faces' chosen bonds, the layers and a small dipole, and kept it from crystallising. It was chosen from several such quenches for a clean gap and a weak field in the channel, in r²SCAN, as HfO₂/SiO₂ on Si(001), whose elements were then changed. r²SCAN made and undid 12 defects in it, to let it settle, and relaxed its atoms and its period. A real interface has many local structures, and this is only one model.", "method": "Plane-wave PAW DFT in our DFT code, with waves that fade out about a cutoff of 510 eV and end at 561, the one k-point (¼, ¼, ¼) and 0.01 eV of Gaussian smearing. The meta-GGA r²SCAN and the screened hybrid HSE06 each relaxed all the atoms, at a fixed lattice. The learned potential PET-MAD, which knows no charge, relaxed 46 starts of the bare defect and 84 with the passivant, and proposed their forms. Rough neutral single points, and then the relaxed states' orbitals, suggested which charges could be stable with the Fermi level between about -0.2 and 1.2 eV on HSE06's scale below. No charge past ±4 was tried, nor past ±2 in a cell that differs from the clean one only by an O atom or an added H. r²SCAN relaxed the likeliest forms, and any that were built by rule, with the charge +1, 0 or −1 when bare and +2, +1 or 0 with the passivant. In each charge that the bare defect or the passivated one held, it also relaxed any new form among the lowest two that another learned potential found from those forms and 32 or more distortions. For the bare and the passivated defect that search had two rounds, whose starts and forms are counted together, repeats included. The second had more and other distortions, and handed up to twice as many forms to r²SCAN. HSE06 relaxed the lowest of them, and further starts. Each charge's lowest state was then solved again with a free spin and a search for lower electronic states. A charge counts only if it stays at the defect, and its periodic images are removed by this study's own solution of Komsa and Pasquarello's model for layered dielectrics. The single points are only of the charges that HSE06 holds. So small a cell can't show a shallow level. A layer's band edges are calculated apart, in the same functional on a k-mesh, and lined up by the potential at its inner atoms. They are the bulk material's, and lack a thin layer's confinement, though a monolayer's are those of the lone sheet. A crystal's have r²SCAN's shift from spin–orbit coupling, which nothing else has, and a glass's lie in the tails of its bands. No energy has vibrations or temperature.", "known_errors": "Against 10 measured activation energies of H₂'s reaction with dangling bonds and of the H's loss, with zero-point terms, HSE06 was 0.35 eV off on average (16% of their size). That missed our marks, but beat predicting no change between like cases. The others' mean misses were: HISS 0.36 eV (17%), r²SCAN 0.39 eV (18%). At the Si and Ge of a channel, its barriers counted from H₂ in the gas were on average 0.33 eV too low (21%), and its energies to free an H atom 0.48 eV too high (18%). Some of the measured barriers count from H₂ dissolved in the oxide, which could move that first error by 0.1 eV (6%) either way. Those are all in Si, SiGe, SiC or SiO₂, and no other material's, passivant's or step's energy was checked. r²SCAN's anharmonic X–H stretches were on average 2.6% from 12 measured ones, some of them on free surfaces. That failed our check, as it did no better between like cases than predicting no change. Against 10 measured levels of dangling bonds at Si and SiC under SiO₂, HSE06 was 0.58 eV off on average (28% of the gap). That failed our check, as it did no better between like cases than predicting no change. On Si its +1/0 levels were on average 0.31 eV too low (28%), and its 0/−1 levels 0.13 eV too high (12%). On SiC those of a C adatom over a second-layer C, which may not be the measured centre, were 2.01 eV too high (62%). Against 46 measured levels of main-group defects in bulk crystals, placed in the middle of such stacks' channels, HSE06 gave a value for 43, and was 0.13 eV off on average (7% of the gap). That missed our marks, but beat predicting no change between like cases. Against 24 measured levels of transition metals placed likewise, HSE06 was 0.18 eV off on average (13% of the gap). That passed our check. Against 9 measured levels in insulators, which are less surely assigned, HSE06 gave a value for 7, and was 0.54 eV off on average (8% of the insulator's calculated gap), mostly too low. That missed our marks, but beat predicting no change between like cases. Against 36 measured valence offsets at insulators, HSE06 was 0.73 eV off on average (36% of their size), mostly too low. That missed our marks, but beat predicting no change between like cases. HSE06's isotropic hyperfine couplings were a median of 22% from 9 measured ones. That missed our marks, but beat predicting no change between like cases. This stack's HSE06 barrier for holes from amorphous HfO₂ into amorphous SiO₂, as a mean over its interfaces, is 0.54 eV (53%) under the median of 2 laboratories' measurements. A 4×4 k-mesh moved r²SCAN's formation energies of seven defects by up to 0.03 eV (about 1%) in a stack on Si that is 12 Å wide, and a Si vacancy's by 0.18 eV (about 5%) in one of 11 Å. The search for forms had one round unless the method says two, and it can miss a lower one, above all in a glass. After one round, a harder search put some charge over 0.1 eV lower in r²SCAN in 18 of 70 random defects, by 0.55 eV on average (19% of those formation energies) and up to 1.3. After two, a third round did so in 8 of 50 others, by 0.47 eV on average (23% of those formation energies) and up to 1.0. A state with fewer than two unpaired electrons had our DFT code's light search for lower electronic states, and its standard one lowered none of 180 such states. In 139 defects, VASP's r²SCAN levels on the same structures differed by 0.02 eV on average (0.8% of the first layer's HSE06 gap). In 73 cases drawn at random, a wider search from another seed found a passivated form over 0.1 eV lower in r²SCAN for 21, by up to 3.44 eV (74% of its binding energy). In 69 cases, VASP's r²SCAN binding energy on the same structures differed by 0.03 eV on average (0.5%).", "notes": ["In HSE06's charge +2 and 0 the passivant isn't bonded to As290, as it is in the rest. A level between the two sorts moves the passivant, which may have a barrier.", "The lone interstitial: In HSE06's charge +1 it brings the new bonds Si39–H290 and Si47–H290. In HSE06's charge −1 it brings the new bond Si52–H290.", "Bare: None of the other charges that were tried gave HSE06 a deep level in that range. This cell can't show a shallow level.", "With the passivant: At a level outside the gap of Si₀.₇₅Ge₀.₂₅, one of the two charges would in time give its carrier to those bands. It stays at the defect here, since this thin cell's gap is wider or its own atoms hold it."], "conventions": "Edges, levels and orbitals count from each functional's own valence edge of Si₀.₇₅Ge₀.₂₅, where that layer comes nearest to the bare defect, though a lone interstitial inside that layer counts from the edge at its own place. A built-in field makes that edge vary with depth, which moves any energy that changes the charge. A binding energy is what it takes to remove the passivant, and a reaction energy is negative where passivation gives energy off. An energy at an edge or at mid-gap has the Fermi level there in Si₀.₇₅Ge₀.₂₅, and each defect in its lowest held charge. Atoms keep their numbers in the clean stack, added ones follow those, and z runs across the layers. Each near atom is at its periodic image nearest the defect, so a bond may cross the cell's edge. An IAO charge is an atom's charge in our DFT code's intrinsic atomic orbitals.", "band_edges_eV": {"HSE06": {"Si₀.₇₅Ge₀.₂₅": {"valence": 0.0, "conduction": 0.91}, "amorphous SiO₂": {"valence": -4.23, "conduction": 3.24}, "amorphous HfO₂": {"valence": -3.47, "conduction": 2.09}}, "HISS": {"Si₀.₇₅Ge₀.₂₅": {"valence": 0.0, "conduction": 1.17}, "amorphous SiO₂": {"valence": -4.74, "conduction": 3.8}, "amorphous HfO₂": {"valence": -3.92, "conduction": 2.44}}, "TASK": {"Si₀.₇₅Ge₀.₂₅": {"valence": 0.0, "conduction": 0.84}, "amorphous SiO₂": {"valence": -4.0, "conduction": 4.5}, "amorphous HfO₂": {"valence": -3.19, "conduction": 2.12}}, "r²SCAN": {"Si₀.₇₅Ge₀.₂₅": {"valence": 0.0, "conduction": 0.57}, "amorphous SiO₂": {"valence": -3.61, "conduction": 2.75}, "amorphous HfO₂": {"valence": -2.93, "conduction": 1.52}}, "G₀W₀ from HSE06, in the bulk crystal, on HSE06's scale, with no like correction to the defect's levels": {"known_error": "G₀W₀'s edges aren't shown to be better than the hybrids'. It has no vertex terms or vibrations, its gap of Si is 1.41 eV, or 26% over the 1.12 measured at room temperature, and a start from r²SCAN made seven crystals' gaps 6 to 15% narrower.", "Si₀.₇₅Ge₀.₂₅": {"valence": -0.55, "conduction": 0.63}}}, "binding_energy_eV": {"against a free H atom": {"with both in charge +1": {"HSE06": 0.83, "HISS": 0.77, "r²SCAN": 1.02}, "at the valence edge": {"HSE06": 1.02, "HISS": 0.93, "r²SCAN": 1.31}, "at mid-gap": {"HSE06": 1.47, "HISS": 1.39, "r²SCAN": 1.6}, "at the conduction edge": {"HSE06": 1.93, "HISS": 1.97, "r²SCAN": 1.88}}, "against interstitial H, as found at one place 6.6 Å into the Si₀.₇₅Ge₀.₂₅": {"at the valence edge, where HSE06 gives that the charge +1": {"HSE06": -0.18, "r²SCAN": 0.22}, "at mid-gap, where HSE06 gives that the charge +1": {"HSE06": 0.74, "r²SCAN": 0.79}, "at the conduction edge, where HSE06 gives that the charge −1": {"HSE06": 0.82, "r²SCAN": 0.81}}}, "reaction_energy_at_mid-gap_eV": {"exchanging atoms with H₂ molecules": {"HSE06": 0.79, "HISS": 0.87, "r²SCAN": 0.73}}, "effect on the gap of Si₀.₇₅Ge₀.₂₅": {"bare, it has the charge +1 across the gap, as a fixed charge or an ionised donor; with the passivant, it is neutral across the gap": ["HSE06", "TASK", "r²SCAN"], "bare, it has the charge +1 across the gap, as a fixed charge or an ionised donor; with the passivant, it has a deep level in the gap": ["HISS"]}, "lowest_held_charges_as_the_Fermi_level_rises_through_that_gap": {"bare": {"HSE06": ["+1"], "HISS": ["+1"], "TASK": ["+1"], "r²SCAN": ["+1"]}, "passivated": {"HSE06": ["0"], "HISS": ["+2", "0"], "TASK": ["0"], "r²SCAN": ["0"]}}, "charge_transition_levels_eV": {"bare": "No deep level was found.", "passivated": {"+2/+1, which are never the lowest together in HSE06": {"HSE06": 0.03, "HISS": 0.16, "TASK": -0.23, "r²SCAN": -0.22}, "+2/0": {"HSE06": -0.08, "HISS": 0.06, "TASK": -0.3, "r²SCAN": -0.26}, "+1/0, which are never the lowest together in HSE06": {"HSE06": -0.19, "HISS": -0.03, "TASK": -0.36, "r²SCAN": -0.3}}}, "agreement_of_the_functionals": {"spread_of_the_binding_energy_at_mid-gap": "0.21 eV, or 14% of HSE06's binding energy", "all_give_the_reaction_with_the_elements_one_sign": true}, "bare_at_mid-gap_in_HSE06": [{"charge": "+1", "net_spin_moment_mu_B": 0, "atoms": [{"atom": "As290", "bonds_angstrom": {"Si85": 2.417, "Si82": 2.418, "Si69": 2.43, "Si66": 2.459}, "bond_angles_degrees": [107.6, 108.8, 108.8, 109.9, 110.6, 111.1], "iao_charge": 0.03}], "new_bonds_angstrom": {"Si66–As290": 2.46, "Si69–As290": 2.43, "Si82–As290": 2.42, "Si85–As290": 2.42}, "largest_move_of_a_host_atom_angstrom": {"within 5 Å": 0.07, "beyond": 0.05}, "included_correction_for_periodic_images_eV": -0.07}], "passivated_in_HSE06": [{"charge": "+2", "net_spin_moment_mu_B": 0, "atoms": [{"atom": "As290", "bonds_angstrom": {"Si85": 2.391, "Si82": 2.405, "Si69": 2.438, "Si66": 2.469}, "bond_angles_degrees": [101.6, 109.3, 109.4, 111.0, 111.9, 113.5], "iao_charge": 0.02}, {"atom": "H291", "bonds_angstrom": {"Si85": 1.565, "Ge80": 1.736}, "bond_angles_degrees": [159.7], "iao_charge": -0.1}, {"atom": "Ge80", "bonds_angstrom": {"H291": 1.736, "Si71": 2.36, "Si70": 2.368, "Si88": 2.379}, "bond_angles_degrees": [91.8, 102.7, 105.6, 114.8, 117.9, 118.3], "iao_charge": 0.15, "iao_charge_in_the_clean_stack": -0.09}, {"atom": "Si85", "bonds_angstrom": {"H291": 1.565, "As290": 2.391, "Si94": 2.394, "Si95": 2.404}, "bond_angles_degrees": [90.4, 93.3, 102.4, 116.8, 120.0, 120.6], "iao_charge": 0.09, "iao_charge_in_the_clean_stack": -0.16}], "new_bonds_angstrom": {"Si66–As290": 2.47, "Si69–As290": 2.44, "Ge80–H291": 1.74, "Si82–As290": 2.41, "Si85–As290": 2.39, "Si85–H291": 1.56}, "broken_bonds_angstrom": {"Ge80–Si85": 3.25}, "largest_move_of_a_host_atom_angstrom": {"within 5 Å": 0.45, "beyond": 0.15}, "localised_orbitals": [{"eV": 0.51, "spin": "both", "filling": 0.0, "share_on_the_near_atoms": 0.62, "largest_shares": {"Ge80": 0.14, "Si85": 0.13, "H291": 0.07, "Si66": 0.05}}], "included_correction_for_periodic_images_eV": -0.27}, {"charge": "+1", "net_spin_moment_mu_B": 1, "atoms": [{"atom": "As290", "bonds_angstrom": {"H291": 1.846, "Si82": 2.359, "Si85": 2.368, "Si69": 2.383}, "bond_angles_degrees": [94.5, 98.6, 99.3, 115.7, 119.3, 120.0], "iao_charge": 0.06}, {"atom": "H291", "bonds_angstrom": {"Si66": 1.57, "As290": 1.846}, "bond_angles_degrees": [177.8], "iao_charge": -0.09}], "new_bonds_angstrom": {"Si66–H291": 1.57, "Si69–As290": 2.38, "Si82–As290": 2.36, "Si85–As290": 2.37, "As290–H291": 1.85}, "largest_move_of_a_host_atom_angstrom": {"within 5 Å": 0.4, "beyond": 0.17}, "hirshfeld_spins": {"As290": 0.4, "Si66": 0.17}, "hyperfine_couplings_MHz": [{"atom": "As290", "isotope": "As-75", "isotropic": 331.0, "principal_values": [167.4, 169.4, 656.4]}, {"atom": "Si66", "isotope": "Si-29", "isotropic": -100.9, "principal_values": [-163.2, -70.0, -69.4]}, {"atom": "Si78", "isotope": "Si-29", "isotropic": -35.5, "principal_values": [-37.0, -35.4, -34.0]}, {"atom": "H291", "isotope": "H-1", "isotropic": -4.8, "principal_values": [-24.1, -23.9, 33.7]}], "localised_orbitals": [{"eV": 0.2, "spin": "down", "filling": 0.0, "share_on_the_near_atoms": 0.77, "largest_shares": {"As290": 0.29, "H291": 0.12, "Si66": 0.12}}], "included_correction_for_periodic_images_eV": -0.07}, {"charge": "0", "net_spin_moment_mu_B": 0, "atoms": [{"atom": "As290", "bonds_angstrom": {"Si82": 2.335, "Si85": 2.345, "Si69": 2.385}, "bond_angles_degrees": [113.3, 117.8, 119.9], "iao_charge": -0.2}, {"atom": "H291", "bonds_angstrom": {"Si66": 1.484}, "iao_charge": -0.09}], "new_bonds_angstrom": {"Si66–H291": 1.48, "Si69–As290": 2.39, "Si82–As290": 2.33, "Si85–As290": 2.35}, "largest_move_of_a_host_atom_angstrom": {"within 5 Å": 0.25, "beyond": 0.14}, "localised_orbitals": [{"eV": -0.64, "spin": "both", "filling": 1.0, "share_on_the_near_atoms": 0.54, "largest_shares": {"As290": 0.23}}], "included_correction_for_periodic_images_eV": 0.0, "near_atoms_angstrom": {"H291": [-0.66, 0.66, -0.82], "As290": [0.66, -0.66, 0.82], "Si69": [1.34, -1.42, -1.34], "Si85": [1.35, 1.47, 1.5], "Si82": [-1.45, -1.46, 1.45], "Si66": [-1.53, 1.56, -1.61], "Ge74": [-2.74, -2.56, -0.24], "Ge80": [2.59, 2.79, -0.09], "Ge62": [2.59, 0.05, -2.79], "Si61": [-0.07, -2.62, -2.81], "Si78": [2.67, -2.77, 0.04], "Si76": [-2.76, 2.86, -0.11], "Si94": [3.09, 0.34, 2.63], "Si63": [-0.11, 2.88, -2.91], "Si58": [-2.85, 0.13, -2.94], "Si93": [-0.72, -3.29, 2.73], "Si86": [4.03, -1.36, 1.32], "Ge87": [1.3, -4.06, 1.6], "O105": [2.53, -0.46, 3.94]}}], "hydrogen's_vibrations_in_r²SCAN": {"charge": "0", "stretches_with_only_that_bond's_atoms_moving_per_cm": [{"bond": "Si66–H291", "length_angstrom": 1.483, "with_H": {"harmonic": 2178, "anharmonic_fundamental": 2085}, "with_D": {"harmonic": 1567, "anharmonic_fundamental": 1519}}], "harmonic_modes_of_its_H_with_all_other_atoms_held_per_cm": [574, 587, 2145], "their_zero_point_energy_eV": {"H": 0.205, "D": 0.145}}, "higher_forms_with_the_passivant": {"charge +2": {"HSE06": [{"eV_higher": 0.08, "net_spin_moment_mu_B": 0, "new_bonds_angstrom": {"Si66–As290": 2.42, "Si66–H291": 1.61, "Si69–As290": 2.43, "Si76–H291": 1.61, "Si82–As290": 2.42, "Si85–As290": 2.42}, "broken_bonds_angstrom": {"Si66–Si76": 3.13}}], "r²SCAN": [{"eV_higher": 0.05, "net_spin_moment_mu_B": 0, "new_bonds_angstrom": {"Si66–As290": 2.42, "Si66–H291": 1.61, "Si69–As290": 2.43, "Si76–H291": 1.61, "Si82–As290": 2.42, "Si85–As290": 2.43}, "broken_bonds_angstrom": {"Si66–Si76": 3.15}}]}, "charge +1": {"HSE06": [{"eV_higher": 0.31, "net_spin_moment_mu_B": 1, "new_bonds_angstrom": {"Si66–As290": 2.46, "Si69–As290": 2.43, "Ge80–H291": 1.62, "Si82–As290": 2.39, "Si85–As290": 2.39}, "broken_bonds_angstrom": {"Ge80–Si85": 3.49}}], "r²SCAN": [{"eV_higher": 0.22, "net_spin_moment_mu_B": 1, "new_bonds_angstrom": {"Si66–As290": 2.42, "Si69–H291": 1.57, "Si82–As290": 2.38, "Si85–As290": 2.36, "As290–H291": 1.82}}, {"eV_higher": 0.26, "net_spin_moment_mu_B": 1, "new_bonds_angstrom": {"Si66–As290": 2.46, "Si69–As290": 2.4, "Si82–As290": 2.4, "Si85–As290": 2.43, "Si85–H291": 1.6}}, {"eV_higher": 0.31, "net_spin_moment_mu_B": 1, "new_bonds_angstrom": {"Si66–As290": 2.39, "Si66–H291": 1.62, "Si69–As290": 2.41, "Si76–H291": 1.67, "Si82–As290": 2.41, "Si85–As290": 2.42}, "broken_bonds_angstrom": {"Si66–Si76": 3.27}}]}, "charge 0": {"r²SCAN": [{"eV_higher": 0.2, "net_spin_moment_mu_B": 0, "new_bonds_angstrom": {"Si66–As290": 2.41, "Si69–H291": 1.48, "Si82–As290": 2.37, "Si85–As290": 2.34}}, {"eV_higher": 0.26, "net_spin_moment_mu_B": 0, "new_bonds_angstrom": {"Si66–As290": 2.51, "Si66–H291": 1.58, "Si69–As290": 2.39, "Si82–As290": 2.38, "Si85–As290": 2.41}}, {"eV_higher": 0.33, "net_spin_moment_mu_B": 0, "new_bonds_angstrom": {"Si66–As290": 2.42, "Si69–As290": 2.45, "Si69–H291": 1.58, "Si82–As290": 2.39, "Si85–As290": 2.41}}, {"eV_higher": 0.88, "net_spin_moment_mu_B": 0, "new_bonds_angstrom": {"Si66–As290": 2.43, "Si69–As290": 2.41, "Si85–As290": 2.4, "As290–H291": 1.65}}]}}, "run_times": ["r²SCAN relaxation in our DFT code, 18 runs (289 to 290 atoms): 197 to 582 s each on 16 vCPUs (AMD EPYC, Intel Xeon).", "search of the defect's forms with the learned potential PET-MAD, 6 runs (289 to 290 atoms): 194 to 615 s each on 16 vCPUs (AMD EPYC, Intel Xeon).", "r²SCAN single point with a search for lower states in our DFT code, 4 runs (289 to 290 atoms): 242 to 362 s each on 32 vCPUs (AMD EPYC).", "r²SCAN rough single points on the proposed forms in our DFT code, 17 runs (289 to 290 atoms): 67 to 908 s each on 16 vCPUs (AMD EPYC, Intel Xeon, Intel Xeon 6975P-C, Intel Xeon Platinum 8259CL).", "r²SCAN relaxation in our DFT code, 42 runs (289 to 290 atoms): 15 to 44 s each on one H100.", "relaxations with a learned potential, and not DFT, 14 runs (289 to 290 atoms): 4 to 15 s each on one shared H100.", "r²SCAN single point with a search for lower states in our DFT code, 4 runs (289 to 290 atoms): 21 to 29 s each on one H100.", "HSE06 relaxation in our DFT code (289 atoms): 642 s on 32 vCPUs (AMD EPYC).", "HSE06 single point with a search for lower states in our DFT code, 3 runs (289 to 290 atoms): 76 to 87 s each on one H200.", "HSE06 relaxation in our DFT code, 11 runs (289 to 290 atoms): 24 to 65 s each on one H100.", "HSE06 single point with a search for lower states in our DFT code, 5 runs (289 to 290 atoms): 71 to 91 s each on one H100.", "HISS single point with a search for lower states in our DFT code, 5 runs (289 to 290 atoms): 85 to 105 s each on one H100.", "TASK single point with a search for lower states in our DFT code, 4 runs (289 to 290 atoms): 22 to 26 s each on one H100.", "TASK single point with a search for lower states in our DFT code (289 atoms): 222 s on 32 vCPUs (AMD EPYC).", "r²SCAN displacements of hydrogen in our DFT code (290 atoms): 1,507 s on 16 vCPUs (Intel Xeon 6975P-C).", "r²SCAN relaxation in our DFT code, 6 runs (290 atoms): 275 to 592 s each on 32 vCPUs (AMD EPYC).", "HSE06 relaxation in our DFT code, 3 runs (290 atoms): 25 to 29 s each on one H200."]}